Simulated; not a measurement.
{"formula": "ZrSe2", "space_group": "P-3m1", "property": "relaxed structure and ground state", "method": {"name": "vdW-DF3-opt2", "program": "VASP 6.6.1", "in_general": "The crystal is relaxed with density functional theory in VASP, a plane-wave PAW code, using vdW-DF3-opt2, a nonlocal van der Waals functional, with spin. DFT starts from a learned potential's guess (PET-MAD or PET-OMat) where that lies near the starting structure, and from the starting structure too where the guess goes far. A few collinear magnetic orders are tried wherever a moment survives, and the relaxation keeps the starting symmetry unless such an order lowers it. All this is at 0 K, for perfectly ordered crystals, without zero-point energy, spin–orbit coupling or a Hubbard U. VASP gives the energies, forces and stresses, and our own optimiser moves the atoms and the cell, with the stress corrected for the finite cutoff."}, "structure": {"cell": {"a": 3.757, "c": 6.107}, "sites": [["Zr", "1a", 0, 0, 0], ["Se", "2d", "1/3", "2/3", 0.2612]], "relaxed_in": "vdW-DF3-opt2", "starting_structure": "a calculated one from the Materials Project", "before_relaxation": {"space_group": "P-3m1", "cell": {"a": 3.811, "c": 6.4}, "sites": [["Zr", "1a", 0, 0, 0], ["Se", "2d", "1/3", "2/3", 0.2441]]}}, "values": {"volume_Å3_per_atom": 24.88, "density_g_per_cm3": 5.54, "formation_energy_eV_per_atom": -1.365, "band_gap_eV": 0.11, "least_direct_gap_eV": 0.97, "magnetic_order": "none"}, "notes_on_the_results": {"notes": ["Relaxed ZrSe₂: space group P-3m1, 3 atoms in the primitive cell, 24.88 Å³ per atom, 5.54 g/cm³", "Neighbours: Zr has 6 Se at 2.69 Å [ZrSe₆ octahedron]. Se has 3 Zr at 2.69 Å. The shortest Zr–Zr distance is 3.76 Å.", "The strongest bonds, judged by their lengths, form layers, and the shortest contact between those is Se–Se at 3.63 Å.", "Formation energy: −1.365 eV per atom, from hcp Zr (space group P6_3/mmc) and trigonal Se (space group P3_121).", "Magnetism: no moments survive from a start with parallel spins.", "Band gap (vdW-DF3-opt2): 0.11 eV, indirect, from Γ to L. The least direct gap is 0.97 eV, at Γ."]}, "run_times": {"this_calculation": ["VASP, vdW-DF3-opt2 single point, 2 runs (3 atoms): 14 s (75 k-points, spin-polarised, light settings) and 21 s (288 k-points) on 16 vCPUs (Intel Xeon).", "The learned potential PET-OMat, finite-difference Hessian to precondition DFT's relaxation, 3 runs (3 atoms): 9 to 11 s each on 4 vCPUs (AMD EPYC), summing to 31 s.", "VASP, vdW-DF3-opt2 relaxation, 3 runs (3 atoms): from 44 s (144 k-points, 3 steps) to 1.7 min (144 k-points, 5 steps) on 16 vCPUs (Intel Xeon), summing to 3.2 min.", "VASP, vdW-DF3-opt2 single point with band energies (3 atoms, 288 k-points, bands at 248 k-points): 42 s on 16 vCPUs (AMD EPYC).", "Together these used 74 vCPU-minutes."]}}